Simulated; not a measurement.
{"formula": "NaBr", "space_group": "Fm-3m", "property": "the electronic permittivity and Born charges in a chosen functional, on the same structure", "method": {"name": "the electrons' response, starting from the crystal as relaxed in r²SCAN+rVV10", "program": "our DFT code", "settings": {"functional": "r2scan"}, "run_in": "r²SCAN", "as_run": ["Our DFT code calculated the response to a field by perturbation theory in r²SCAN, on the structure from r²SCAN+rVV10."], "by_quantity": ["birefringence: r²SCAN, on the structure from r²SCAN+rVV10, of the electrons alone, at long wavelengths; in size", "electronic permittivity: r²SCAN, on the structure from r²SCAN+rVV10", "refractive index: r²SCAN, on the structure from r²SCAN+rVV10, of the electrons alone, at long wavelengths"], "in_general": "Perturbation theory in the chosen functional, with no U, gives the electrons' response to a uniform field, with local fields and exchange and correlation. The structure and magnetic order stay the ground state's, so a difference between functionals is the electrons' alone. Against about 20 crystals' measurements, the mean permittivity in PBEsol was typically 10% high, in r²SCAN 4% high and in HSE06 2% off, more at narrow gaps. Our DFT code, or in a repeat VASP, gives the permittivity and the Born charges, and our own scripts impose the crystal's symmetry and the charges' sum rule, and take square roots for the indices."}, "notes": ["Our DFT code calculated the response to a field by perturbation theory in r²SCAN, on the structure from r²SCAN+rVV10."], "structure": {"cell": {"a": 5.897}, "sites": [["Na", "4a", 0, 0, 0], ["Br", "4b", 0.5, 0.5, 0.5]], "relaxed_in": "r²SCAN+rVV10", "starting_structure": "a measured one from the Crystallography Open Database"}, "values": {"electronic_permittivity_in_r²SCAN": 2.75, "refractive_index_in_r²SCAN": 1.657, "birefringence_in_r²SCAN": 0}, "notes_on_the_results": {"notes": ["Electronic permittivity ε∞, with the ions held: 2.75. Well below the gap and above the vibrations, the mean gives a refractive index of 1.657.", "Born charges in e, as means over directions: Na +1.10, Br −1.10."]}, "run_times": {"this_calculation": ["Our DFT code, r²SCAN single point (2 atoms, 6×6×6 k-mesh): 1 s on 4 vCPUs (Intel Xeon).", "Our DFT code, r²SCAN DFPT permittivity and Born charges with their ground state (2 atoms, 6×6×6 k-mesh, 6×6×6 k-mesh for the field's response in a reduced basis): 9 s on 4 vCPUs (Intel Xeon).", "Together these used 40 vCPU-seconds."]}}